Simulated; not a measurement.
{"what": "Modifying a surface, as before an etch: added I, on bare NbN(100)", "coverage": "6 I atoms in the cell, which is 7.7 per nm², or 3/4 for each (1×1) cell of the unreconstructed face", "series": "The coverage changes, through 1, 2, 4, 6 and 8 in the cell.", "method": "Plane-wave PAW DFT in our DFT code, with a smooth cutoff centred on 570 eV, a shifted 4×4 mesh, a dipole correction, and Gaussian smearing of 0.2 eV, extrapolated to zero. Slabs and gases were relaxed in r²SCAN+rVV10. RPBE and rev-vdW-DF2 are single points on the r²SCAN+rVV10 structures and lattice, and of those only rev-vdW-DF2 has dispersion. The cell keeps the untreated lattice, so a modified layer can be strained. Energies have no zero-point, thermal or spin–orbit terms, and none is a barrier. Each slab's energy had a search for lower electronic states, spin-polarised ones included. Each gas is the lowest of a few shapes, in each functional's own lowest spin, which needn't be the measured ground state.", "starting_surface": "Nb₃₂N₃₂, over 77.5 Å². The slab was cut from the bulk crystal, with 4 atomic layers. The lowest 2 are held at the bulk's places.", "search": "Basin hopping with short anneals, on the learned potentials PET-MAD-XS and PET-MAD-S (1.6), which have no spin, tried 6,436 structures, with the added atoms on the surface, in its bonds and beneath it. The lowest structures with other added elements were also tried here, first on a learned potential. The surface's own atoms could move, but none was added or lost. A structure didn't count if a molecule had come off, if two like added atoms had bonded, if one lay among the held atoms, or if it stood over 6 Å above the starting top. DFT calculated 11 of them and relaxed 2, with PET-MAD-S choosing the optimiser's steps. DFT ranked them without spin, apart from the few that had a search for lower states, and then tried 7 of the others again with spin. The lowest in this cell needn't be the real surface's form, nor one that it can reach.", "known_errors": "This surface's values haven't been checked against measurements. On elemental metals, r²SCAN+rVV10 overbound 14 measured adatoms by a mean 12% of their bonds (0.41 eV), and RPBE erred by 5%. Against nine measured enthalpies of reactions among main-group gases, the bare electronic energies were off by a mean 2% (0.16 eV) in r²SCAN+rVV10, 8% in RPBE, 5% in rev-vdW-DF2 and 2% in HSE06. Against four of tungsten's fluorides, which also lack spin–orbit coupling, r²SCAN+rVV10 overbound by a mean 7% (0.9 eV). Removal energies haven't been checked against measurements, and aren't etch rates. They can jump by several eV between coverages, with how well the hole heals. Of about 1,600 whose remaining atoms another calculation also reached, a fifth were over 10% lower with the rest in its lowest known form. RPBE's removal energies can be far below the others'. In one test each on Si, TiN and HfO₂, relaxing the slabs in RPBE at its own volume raised them by 1, 5 and 19% (up to 0.65 eV), which closed under a fifth of that difference. A second search, twice as hard and from another seed, ended over 0.05 eV a cell above or below the first in 3 of 78 plain overlayers, and in 33 of 76 rebuilt layers. Those 33 differed by a median 3% of the mean reaction energy (0.04 eV), and four by over 10%. On the same structures and one k-point, VASP differed from our DFT code by a mean 0.7% in both 173 reaction energies (0.01 eV) and 100 removal energies (0.03 eV).", "doubts": ["Some of these results are doubtful; see the notes after them."], "lowest_structure_in_r²SCAN+rVV10": "The added atoms lie on the surface, and break none of its back bonds. Of the added I, 3 pairs lie only 3.11 to 3.23 Å apart, against 2.67 in I₂(g). That is beyond our limit for a bond, and they may be partly bonded or only crowded.", "reaction_energies_eV (negative is downhill)": [{"reaction": "1/2 I₂(g) → I(surface)", "mean_from_the_starting_surface": {"r²SCAN+rVV10": -1.52, "RPBE": -0.72, "rev-vdW-DF2": -1.38}, "methods_on_its_sign": "they agree", "mean_from_4_to_6_in_the_cell": {"r²SCAN+rVV10": -0.77, "RPBE": 0.09, "rev-vdW-DF2": -0.82}}, {"reaction": "I(g) → I(surface)", "mean_from_the_starting_surface": {"r²SCAN+rVV10": -2.57, "RPBE": -1.72, "rev-vdW-DF2": -2.5}, "methods_on_its_sign": "they agree"}, {"reaction": "HI(g) → I(surface) + 1/2 H₂(g)", "mean_from_the_starting_surface": {"r²SCAN+rVV10": -1.48, "RPBE": -0.69, "rev-vdW-DF2": -1.37}, "methods_on_its_sign": "they agree"}], "taking_off_an_atom": {"about": "The energy to take one atom of the surface into the gas, alone or with ligands from within 5 Å. PET-MAD-S ranked up to 12 unlike atoms that have enough within that reach, mostly with only their own and the nearest others, and DFT relaxed what the easiest of those left behind. That had no further search, so each value is an upper bound on its reaction's energy in this cell. A lone atom was taken from a modified site. Bonds and moves are net changes, since a like atom can drop into the hole. Only these products were tried.", "from_this_surface": [{"leaves_as": "NbI(g)", "its_unpaired_electrons_in_r²SCAN+rVV10": 4, "energy_eV": {"r²SCAN+rVV10": 7.24, "RPBE": 5.57, "rev-vdW-DF2": 7.98}, "methods_on_the_sign": "they agree", "bonds_cut": {"Nb–N": 5}, "net_bonds_gained_by_the_rest": {"Nb–I": -2}, "its_ligands": "It had 1 of its 1 ligand already.", "atoms_tried": 4, "largest_move_of_the_rest_Å": 1.42, "with_the_rest_in_its_lowest_known_form": {"about": "Another calculation reached a lower structure of the remaining atoms, by taking NbI₃ off the surface with added I (8 in the cell). Getting there from this one may take several hops, which weren't calculated.", "energy_eV": {"r²SCAN+rVV10": 6.98, "RPBE": 5.39, "rev-vdW-DF2": 7.8}}}, {"leaves_as": "NbI₅(g)", "its_unpaired_electrons_in_r²SCAN+rVV10": 0, "energy_eV": {"r²SCAN+rVV10": 5.03, "RPBE": 1.07, "rev-vdW-DF2": 5.07}, "methods_on_the_sign": "they agree", "bonds_cut": {"Nb–N": 5, "Nb–I": 6}, "its_ligands": "It had 1 of its 5 ligands, and took 4 from other atoms.", "atoms_tried": 2, "largest_move_of_the_rest_Å": 0.36}], "from_the_starting_surface": [{"leaves_as": "Nb(g)", "its_unpaired_electrons_in_r²SCAN+rVV10": 5, "energy_eV": {"r²SCAN+rVV10": 8.64, "RPBE": 7.92, "rev-vdW-DF2": 9.38}, "methods_on_the_sign": "they agree", "bonds_cut": {"Nb–N": 5}, "atoms_tried": 1, "largest_move_of_the_rest_Å": 0.2}]}, "the_modified_layer": {"about": "All in r²SCAN+rVV10, as means over each group. For the surface's own atoms, two numbers are the values before and after the modification. Bonds are judged by distance. A back bond joins two of the starting surface's atoms, other than H and terminal groups, and counts as broken once it's 25% longer or another atom has gone into it. ICOHP (more negative for a stronger covalent bond, and not a bond energy) and the bond order ICOBI come from our DFT code's own, still provisional projection, and compare only between bonds of the same elements. Bader's charges are left out where their basins are in doubt. Löwdin's depend on the projection, and show only trends.", "added_atoms": [{"atoms": "4 I, bonded to 1 Nb", "height_over_those_Å": 2.82, "Bader_charge_e": -0.28, "Löwdin_charge_e": -0.08, "I–Nb": {"length_Å": 2.85, "range_Å": [2.8, 2.9], "ICOHP_eV": -2.9, "ICOBI": 0.6}}, {"atoms": "2 I, bonded to 2 Nb", "height_over_those_Å": 2.76, "Bader_charge_e": -0.33, "Löwdin_charge_e": -0.09, "I–Nb": {"length_Å": 3.122, "range_Å": [3.02, 3.22], "ICOHP_eV": -1.58, "ICOBI": 0.35}}], "lowest_and_highest_added_atom_over_the_starting_top_Å": [2.53, 2.67], "mean_distance_to_the_nearest_like_added_atom_Å": {"I": 3.24}, "the_surface's_atoms": [{"atoms": "8 Nb, bonded to 1 I of the added atoms", "rise_Å": 0.11, "Bader_charge_e": [1.81, 1.88], "change_of_Löwdin_charge_e": -0.01, "back_bonds_an_atom": {"before": 5.0, "kept": 5.0}, "kept_back_bonds": {"to": "N", "length_Å": [2.19, 2.201], "ICOHP_eV": [-3.76, -3.53], "ICOBI": [0.57, 0.511]}}], "broken_back_bonds_in_the_cell": 0}, "levels_eV": {"work_function_before_and_after": {"r²SCAN+rVV10": [3.18, 5.08], "RPBE": [3.0, 4.79], "rev-vdW-DF2": [3.56, 5.07]}, "its_change": {"r²SCAN+rVV10": 1.9, "RPBE": 1.79, "rev-vdW-DF2": 1.51}}, "other_structures": {"others_that_r²SCAN+rVV10_relaxed_to_within_0.01_to_0.2_eV_a_cell": 0, "some_with_other_sites_or_bonds (which needn't be the next lowest)": [{"r²SCAN+rVV10_energy_above_this_one_eV_a_cell": 0.68, "added_atoms": "5 I bonded to 2 Nb; 1 I bonded to 1 Nb. Broken bonds of the surface's own: 4."}]}, "structure": {"about": "Relaxed in r²SCAN+rVV10, in Cartesian Å, and without its 32 deepest atoms.", "cell": [[8.805, 0.0, 0.0], [0.0, 8.805, 0.0], [0.0, 0.0, 26.0]], "added": ["I 8.48 4.65 11.42", "I 6.93 1.95 11.42", "I 2.33 1.89 11.42", "I 4.28 4.72 11.42", "I 5.44 7.90 11.29", "I 1.18 7.50 11.29"], "others": ["N 4.41 2.17 8.75", "N 2.19 4.44 8.75", "Nb 2.26 2.24 8.64", "Nb 4.35 4.37 8.64", "N 6.69 0.05 8.60", "N 8.72 6.56 8.60", "N 0.02 2.18 8.60", "N 6.58 4.42 8.60", "Nb 0.06 4.40 8.56", "Nb 6.55 2.20 8.56", "N 4.34 6.59 8.56", "N 2.26 0.02 8.56", "Nb 2.10 6.64 8.55", "Nb 4.50 8.77 8.55", "Nb 6.53 6.70 8.51", "Nb 0.07 8.71 8.51", "Nb 4.50 2.31 6.55", "Nb 2.10 4.30 6.55", "Nb 6.50 4.27 6.49", "Nb 0.11 2.33 6.49", "Nb 6.48 8.69 6.48", "Nb 0.12 6.73 6.48", "Nb 2.07 8.69 6.45", "Nb 4.53 6.72 6.45", "N 2.29 2.10 6.42", "N 4.31 4.51 6.42", "N 4.28 0.11 6.39", "N 2.33 6.49 6.39", "N 6.70 2.08 6.39", "N 8.71 4.52 6.39", "N 8.68 0.12 6.38", "N 6.73 6.48 6.38"]}, "notes_on_the_results": {"doubts": ["In r²SCAN+rVV10 the work function of the slab's held back has moved by -0.25 eV (7%), so the slab is thin for this layer."]}, "run_times": ["r²SCAN+rVV10 relaxation of the starting surface in our DFT code, with other functionals' single points (64 atoms): 2,398 s on 16 vCPUs (Intel Xeon).", "r²SCAN+rVV10 relaxations of a gas in our DFT code, with other functionals' single points, 7 runs (1 to 6 atoms): 29 to 4,399 s each on 8 vCPUs (AMD EPYC, AMD EPYC 9755).", "relaxations with the treatment undone, on the learned potential PET-MAD-S (1.6): 26 s on 32 vCPUs (Intel Xeon 6975P-C).", "r²SCAN+rVV10 relaxations of the surfaces that products leave behind, in our DFT code, with other functionals' single points, 2 runs (63 to 68 atoms): 1,122 to 2,691 s each on 32 vCPUs (AMD EPYC 9755, Intel Xeon 6975P-C).", "basin hopping on the learned potentials PET-MAD-XS and PET-MAD-S (1.6), 2 runs (70 atoms): 629 to 763 s each on 16 vCPUs (AMD EPYC).", "r²SCAN+rVV10 relaxations of a coverage's candidates in our DFT code, with other functionals' single points, 2 runs (70 atoms): 2,101 to 4,106 s each on 32 vCPUs (AMD EPYC 9755).", "relaxations with a learned potential, and not DFT (70 atoms): 2 s on one shared H100.", "a look for atoms to remove, on the learned potential PET-MAD-S (1.6): 31 s on 32 vCPUs (AMD EPYC 9755)."]}